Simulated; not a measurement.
{"material": "amorphous Hf₀.₇Y₀.₃O₁.₃₅N₀.₃₄ on GaN", "family": "amorphous insulators on GaN and silicon carbide", "design": {"channel": "GaN", "host": "Hf", "guest": "Y", "share": 0.3, "nitrogen": 0.2}, "what": "one cell of amorphous Hf₀.₇Y₀.₃O₁.₃₅N₀.₃₄", "formula": "Hf26Y11N13O49", "method": "Quenched from the melt with the learned potential PET-MAD, which also gave the vibrations, and relaxed with its cell in r²SCAN (our DFT code). The gap with vibrations is from one snapshot, so its difference from the gap at rest is noisy. A gap is at Γ. It passes over one filled level for every 20 anions, and up to as many empty ones that are spread over fewer than ten atoms. The optical permittivity is from r²SCAN in VASP.", "check_against_measurements": {"summary": "Barriers for holes were compared with 18 photoemission values from three groups, mostly of simple oxides on GaN. A change of insulator within one group's values was 0.63 eV off, against 1.03 eV for predicting no change, but among the metal oxides alone it was hardly better than predicting no change. Barriers for electrons failed the same check (1.6 eV off, no better than no change), and oxynitrides, the interface's own dipole and the other properties are unchecked.", "properties": {"barrier for holes": {"bar": "missed, with an error in a change of 0.63 eV, where 0.5 was allowed and predicting no change gives 1.03", "least_change_taken_as_resolved": "0.65 eV"}}, "failed": {"barrier for electrons": "an error in a change of 1.63 eV, against a bar of 0.50 and 1.60 for predicting no change"}}, "known_limit": "Against 12 measured cases on GaN and SiC, ten of this method's conduction edges were within about 0.8 eV, as often high as low. MgO's was about 3 eV too low, and that of an oxide of Al and Ti 1.5 eV too high. So a change in the barrier for electrons between insulators was no better than predicting none.", "caveats": ["By our own rule, a cell is partly crystallised if its cations' strongest Bragg peak is over half a perfect crystal's. Glassy ones have 0.15 to 0.4 of it, and some lie between.", "The hybrid's gaps of these glasses can miss those of real films by about 2 eV either way. Silica's is 9.9 eV against a measured 8.9 (Afanas'ev and Stesmans, 2000), and MgO's barriers on GaN are 2.3 eV for holes and 0.1 for electrons, against a measured 1.2 and 2.8 (Supardan and colleagues, 2019)."], "quench_ps": 13.8, "partly_crystallised": false, "density_g_cm3": 7.818, "optical_permittivity_zz": 4.485, "gap_ev": {"r2scan": 3.557, "hse06": 4.364, "dielectric_dependent_pbe0": 4.888, "dielectric_dependent_pbe0_with_vibrations": 4.555}, "cations": {"Hf": {"anions_around": 5.769, "median_bond_angstrom": 2.11}, "Y": {"anions_around": 6.727, "median_bond_angstrom": 2.319}}, "largest_force_left_ev_angstrom": 0.047, "structure_from_learned_potential": {"lattice_angstrom": [[11.158, 0.0, 0.0], [0.0, 11.158, 0.0], [0.0, 0.0, 11.158]], "sites_fractional": [["O", 0.0872, 0.7359, 0.7788], ["Hf", 0.2011, 0.8659, 0.8393], ["Hf", 0.1621, 0.0966, 0.0051], ["O", 0.0412, 0.5183, 0.7171], ["N", 0.0994, 0.7274, 0.4952], ["O", 0.2047, 0.9216, 0.0222], ["O", 0.5416, 0.058, 0.0909], ["Hf", 0.3665, 0.0534, 0.3824], ["O", 0.3359, 0.4826, 0.9777], ["O", 0.8571, 0.2453, 0.6966], ["Hf", 0.8968, 0.9738, 0.2447], ["O", 0.4806, 0.2042, 0.3439], ["O", 0.8224, 0.6574, 0.9942], ["O", 0.1055, 0.5391, 0.0085], ["N", 0.2457, 0.2183, 0.357], ["Hf", 0.1751, 0.3694, 0.0116], ["O", 0.7145, 0.7628, 0.5362], ["O", 0.4684, 0.5417, 0.1642], ["Hf", 0.7656, 0.8537, 0.6976], ["O", 0.8878, 0.5138, 0.5273], ["O", 0.3909, 0.765, 0.1204], ["Hf", 0.9912, 0.6719, 0.639], ["O", 0.1404, 0.4602, 0.4756], ["O", 0.5349, 0.996, 0.3234], ["Y", 0.4971, 0.007, 0.7069], ["O", 0.3765, 0.4123, 0.6408], ["O", 0.3768, 0.895, 0.8103], ["N", 0.2834, 0.2246, 0.0781], ["Hf", 0.859, 0.4079, 0.3599], ["Y", 0.6844, 0.2851, 0.805], ["Hf", 0.1311, 0.6052, 0.3684], ["Y", 0.9677, 0.6413, 0.1157], ["N", 0.5483, 0.5944, 0.8672], ["O", 0.9647, 0.5501, 0.2945], ["O", 0.0891, 0.0129, 0.8527], ["O", 0.7281, 0.2609, 0.4051], ["O", 0.614, 0.8526, 0.0406], ["Hf", 0.3667, 0.3192, 0.2341], ["O", 0.5139, 0.301, 0.1151], ["O", 0.964, 0.2846, 0.4502], ["O", 0.6886, 0.9946, 0.604], ["Y", 0.1996, 0.5711, 0.8205], ["Hf", 0.7347, 0.5769, 0.871], ["O", 0.833, 0.9626, 0.8332], ["Y", 0.1713, 0.8858, 0.2127], ["Hf", 0.0736, 0.9349, 0.5364], ["Hf", 0.6983, 0.002, 0.9651], ["O", 0.583, 0.1062, 0.8648], ["Hf", 0.9084, 0.1999, 0.0728], ["Y", 0.3144, 0.7778, 0.5421], ["O", 0.1569, 0.6865, 0.2011], ["Hf", 0.7183, 0.5774, 0.5518], ["O", 0.2271, 0.9339, 0.4168], ["N", 0.7902, 0.0577, 0.1183], ["Hf", 0.2916, 0.6113, 0.1], ["Y", 0.0116, 0.355, 0.6288], ["O", 0.2729, 0.7108, 0.9381], ["N", 0.6445, 0.4482, 0.6593], ["O", 0.2108, 0.3686, 0.8344], ["N", 0.7595, 0.9917, 0.3644], ["Hf", 0.4866, 0.5894, 0.3467], ["Hf", 0.5029, 0.8853, 0.1806], ["O", 0.617, 0.8594, 0.7983], ["Y", 0.6502, 0.1402, 0.2539], ["N", 0.4163, 0.4224, 0.3904], ["Hf", 0.2733, 0.3519, 0.4882], ["O", 0.3196, 0.6556, 0.3757], ["Hf", 0.9446, 0.1106, 0.805], ["Hf", 0.0624, 0.1941, 0.3122], ["O", 0.1942, 0.2553, 0.6227], ["Hf", 0.6306, 0.8937, 0.4437], ["Hf", 0.4469, 0.175, 0.992], ["Hf", 0.3273, 0.2635, 0.7455], ["N", 0.0023, 0.0407, 0.3898], ["O", 0.3362, 0.6566, 0.6985], ["N", 0.7015, 0.4184, 0.9478], ["O", 0.9308, 0.8487, 0.6164], ["Hf", 0.5239, 0.452, 0.9985], ["O", 0.9696, 0.8236, 0.1941], ["N", 0.9241, 0.3066, 0.2174], ["Y", 0.8412, 0.1184, 0.5077], ["N", 0.0426, 0.2327, 0.9468], ["N", 0.0449, 0.0845, 0.1537], ["O", 0.2353, 0.4447, 0.1904], ["O", 0.4573, 0.1895, 0.6231], ["Hf", 0.4819, 0.5464, 0.693], ["O", 0.4533, 0.9305, 0.5221], ["O", 0.81, 0.6626, 0.7169], ["O", 0.5213, 0.6267, 0.5346], ["O", 0.3237, 0.1248, 0.862], ["Y", 0.4747, 0.7718, 0.9177], ["O", 0.6814, 0.501, 0.3888], ["O", 0.5612, 0.767, 0.3161], ["Y", 0.5613, 0.3225, 0.4936], ["O", 0.2054, 0.9099, 0.6541], ["O", 0.8043, 0.1705, 0.9172], ["O", 0.3427, 0.9859, 0.2209], ["O", 0.9934, 0.0727, 0.6333], ["O", 0.4764, 0.3195, 0.8708]]}, "structure_after_r2scan": {"lattice_angstrom": [[11.201, -0.205, -0.052], [-0.205, 11.308, -0.159], [-0.052, -0.159, 11.048]], "sites_fractional": [["O", 0.0996, 0.7383, 0.778], ["Hf", 0.2029, 0.8723, 0.8425], ["Hf", 0.1537, 0.0908, 0.021], ["O", 0.0311, 0.5224, 0.7202], ["N", 0.0958, 0.7382, 0.5004], ["O", 0.2163, 0.9257, 0.0255], ["O", 0.5401, 0.0675, 0.0888], ["Hf", 0.3709, 0.0665, 0.4057], ["O", 0.3339, 0.4847, 0.9572], ["O", 0.8638, 0.2453, 0.7086], ["Hf", 0.9008, 0.9673, 0.2478], ["O", 0.4847, 0.2137, 0.3329], ["O", 0.831, 0.6565, 0.9836], ["O", 0.1081, 0.5319, 0.003], ["N", 0.2446, 0.2229, 0.3513], ["Hf", 0.1787, 0.3627, 0.9954], ["O", 0.7005, 0.7645, 0.5435], ["O", 0.4636, 0.563, 0.1497], ["Hf", 0.764, 0.8575, 0.703], ["O", 0.8955, 0.5444, 0.5213], ["O", 0.365, 0.7738, 0.1515], ["Hf", 0.9858, 0.6753, 0.641], ["O", 0.1447, 0.4688, 0.4773], ["O", 0.5328, 0.0046, 0.3406], ["Y", 0.4901, 0.0039, 0.7084], ["O", 0.4067, 0.3839, 0.6174], ["O", 0.3749, 0.8629, 0.7827], ["N", 0.2854, 0.22, 0.055], ["Hf", 0.8649, 0.4069, 0.3721], ["Y", 0.6925, 0.2866, 0.8079], ["Hf", 0.1213, 0.6102, 0.376], ["Y", 0.9685, 0.6358, 0.1133], ["N", 0.5517, 0.5986, 0.8625], ["O", 0.9648, 0.5427, 0.29], ["O", 0.0845, 0.0088, 0.8643], ["O", 0.7292, 0.2537, 0.4197], ["O", 0.5967, 0.859, 0.0494], ["Hf", 0.3626, 0.3077, 0.2235], ["O", 0.5064, 0.3107, 0.1011], ["O", 0.968, 0.2915, 0.4671], ["O", 0.6907, 0.9956, 0.6107], ["Y", 0.1978, 0.5715, 0.8169], ["Hf", 0.7336, 0.5724, 0.8611], ["O", 0.8331, 0.964, 0.8431], ["Y", 0.1917, 0.8731, 0.2196], ["Hf", 0.0707, 0.9404, 0.5404], ["Hf", 0.6912, 0.0031, 0.9657], ["O", 0.5874, 0.1117, 0.8595], ["Hf", 0.9063, 0.194, 0.0822], ["Y", 0.3046, 0.7863, 0.5663], ["O", 0.1549, 0.6735, 0.2049], ["Hf", 0.7228, 0.5847, 0.5511], ["O", 0.2287, 0.9441, 0.4257], ["N", 0.7919, 0.0489, 0.1219], ["Hf", 0.2859, 0.6076, 0.0941], ["Y", 0.0313, 0.3449, 0.6533], ["O", 0.278, 0.7111, 0.9411], ["N", 0.6625, 0.4612, 0.6713], ["O", 0.2039, 0.3599, 0.8084], ["N", 0.7605, 0.988, 0.3658], ["Hf", 0.4661, 0.6057, 0.3415], ["Hf", 0.4899, 0.8963, 0.1907], ["O", 0.6179, 0.8717, 0.8117], ["Y", 0.6593, 0.135, 0.2624], ["N", 0.4108, 0.4309, 0.3665], ["Hf", 0.2756, 0.3628, 0.4769], ["O", 0.3111, 0.6646, 0.3898], ["Hf", 0.9445, 0.1091, 0.8152], ["Hf", 0.0585, 0.1957, 0.3262], ["O", 0.1982, 0.2543, 0.6014], ["Hf", 0.629, 0.8949, 0.4485], ["Hf", 0.4518, 0.177, 0.9784], ["Hf", 0.3301, 0.2499, 0.7256], ["N", 0.998, 0.045, 0.4001], ["O", 0.3364, 0.6257, 0.6832], ["N", 0.6947, 0.4236, 0.9496], ["O", 0.9288, 0.8526, 0.6232], ["Hf", 0.5186, 0.4573, 0.9927], ["O", 0.9796, 0.8206, 0.1992], ["N", 0.9147, 0.296, 0.2319], ["Y", 0.8413, 0.1204, 0.5176], ["N", 0.043, 0.2276, 0.9513], ["N", 0.0403, 0.088, 0.1637], ["O", 0.2413, 0.4326, 0.1686], ["O", 0.4226, 0.1524, 0.5861], ["Hf", 0.4861, 0.5334, 0.6898], ["O", 0.4559, 0.9122, 0.53], ["O", 0.8094, 0.6736, 0.7168], ["O", 0.5298, 0.5974, 0.5237], ["O", 0.346, 0.1091, 0.8315], ["Y", 0.4761, 0.7684, 0.9159], ["O", 0.6973, 0.4842, 0.3925], ["O", 0.5566, 0.7737, 0.3167], ["Y", 0.5654, 0.3462, 0.4694], ["O", 0.1995, 0.9271, 0.6628], ["O", 0.8008, 0.1728, 0.9264], ["O", 0.3432, 0.0002, 0.2312], ["O", 0.9967, 0.0787, 0.6437], ["O", 0.474, 0.32, 0.8532]]}, "run_times": ["r²SCAN and HSE06 on the channel's crystal in our DFT code (4 atoms): 11 s on 16 vCPUs (Intel Xeon).", "melt, quench and vibrations of the glass with PET-MAD, 6 runs (99 atoms): 637 to 1,018 s each on 4 vCPUs (Intel Xeon).", "r²SCAN relaxation of the glass in our DFT code, 6 runs (99 atoms): 242 to 584 s each on 16 vCPUs (Intel Xeon).", "levels of the glass in our DFT code, once with HSE06 and twice with dielectric-dependent PBE0, 6 runs (99 atoms): 622 to 1,097 s each on 16 vCPUs (Intel Xeon).", "melt and quench of the insulator on the channel with PET-MAD, 10 runs (283 atoms): 491 to 1,580 s each on 16 vCPUs (AMD EPYC, Intel Xeon).", "r²SCAN relaxation of the stack in our DFT code, 10 runs (373 atoms): 401 to 989 s each on 16 vCPUs (Intel Xeon)."]}